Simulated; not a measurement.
{"formula": "Ru2Ge3", "space_group": "P-4c2", "property": "effective masses", "method": {"name": "r²SCAN without spin–orbit coupling or phonons, as the bare bands' conductivity masses, averaged over each edge's carriers at 300 K", "program": "The DFT code and BoltzTraP2 26.3.1", "known_error": "We have no test on the edges of a gap that may lie between d levels, whose masses depend strongly on the functional."}, "notes": ["A carrier's mass is the harmonic mean over directions.", "The distance to the next band is the least at one k-point, among the states within 0.1 eV of the edge.", "The remaining notes are on the crystal's structure and ground state.", "A real form can lie above another if it is made at high pressure or temperature. DFT can also misrank two forms, as r²SCAN puts rutile above anatase, and hcp Co above bcc.", "In an intermetallic compound, boride, carbide or silicide of a transition metal, the gap in r²SCAN can be too wide as well as too narrow."], "caution": "Some of these results are doubtful; see the notes after them.", "structure": {"cell": {"a": 5.736, "c": 9.278}, "sites": [["Ru", "2a", 0, 0, 0.25], ["Ru", "2d", 0.5, 0.5, 0], ["Ru", "4i", 0, 0.5, 0.1233], ["Ge", "4e", 0.3265, 0.3265, 0.25], ["Ge", "8j", 0.1517, 0.2823, 0.9143]], "relaxed_in": "r²SCAN", "starting_structure": "a calculated one from the Materials Project"}, "values": {"electron_mass_mₑ": 2.2, "electron_masses_by_direction_mₑ": {"in the ab plane": 1.6, "along c": 15}, "electron_density_of_states_mass_mₑ": 3.7, "effective_density_of_conduction_states_at_300_K_per_cm3": 1.8e+20, "conduction_bottom_at": "Γ", "distance_to_the_next_conduction_band_eV": 0.0, "hole_mass_mₑ": 0.29, "hole_masses_by_direction_mₑ": {"in the ab plane": 0.49, "along c": 0.16}, "hole_density_of_states_mass_mₑ": 0.33, "effective_density_of_valence_states_at_300_K_per_cm3": 4.7e+18, "valence_top_at": "Γ", "distance_to_the_next_valence_band_eV": 0.77}, "ground_state": {"method": "r²SCAN", "program": "dft", "energy_above_hull_meV_per_atom": 6, "magnetic_order": "none"}, "notes_on_the_results": {"notes": ["The gap of these bands, 0.46 eV, is well under HSE06's with spin–orbit coupling, 0.78, but HSE06 can overstate the gaps of such compounds, so either may be the nearer.", "The remaining notes are on the crystal's structure and ground state.", "The crystal lies 6 meV per atom above another structure of this formula, one from the Materials Project in space group Pbcn."]}, "run_times": {"this_property": ["r²SCAN single point with band energies, 6 runs (20 atoms, 72 k-points): from 30 s (bands at 67 k-points) to 3.4 min (bands at 320 k-points) on 16 vCPUs (AMD EPYC), summing to 7.6 min.", "BoltzTraP2, band interpolation and Boltzmann transport (20 atoms, 6 bands, 373 irreducible k-points): 12 s on 4 vCPUs (AMD EPYC).", "Together these used 2.0 vCPU-hours."]}}